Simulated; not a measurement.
{"formula": "LaRhSn2", "space_group": "Cmcm", "property": "relaxed structure and formation energy", "method": {"name": "r²SCAN", "program": "dft", "known_error": "On alloys and other crystals with few anions or none in our tests, it missed measured formation enthalpies by 0.05 eV per atom and volumes by 1.5% on average. Its competing phases and elements may have used one too. Put on one zero, their energies agreed within 0.13 meV per atom in nine of ten, but about one magnetic run in fifty ended in another state."}, "notes": ["A learned potential took the relaxation's first steps, and DFT finished it. No distortion of lower symmetry was looked for, except any that an order of spins or orbitals brings, so the crystal may be unstable against one.", "The values with spin–orbit coupling rest on a further run, with no atom moved. All the others leave it out.", "The hull is built from a list of measured and predicted phases of these elements, in the same method. Most of those were relaxed by a learned potential and then loosely by DFT, which in a few left the potential's cell as it was.", "In our tests the cohesive energies of 22 transition metals missed by 0.4 eV per atom on average, and a compound carries its elements' errors in proportion.", "The states at the Fermi level are averaged over about 0.1 eV.", "A label such as La1 counts that element's sites, in the structure's order.", "The formation energy is relative to double hcp La, fcc Rh and grey Sn.", "The relaxed crystal is itself among the listed phases, one from the Materials Project.", "r²SCAN puts grey tin, the reference for Sn, about 0.1 eV per atom too far below white tin, the metal (against the real difference in Mehl et al., arXiv:2010.07168). So a metal's formation energy can be about 0.1 eV too high for each Sn atom, as our fit to measured intermetallics also finds, with a wide scatter. That changes its energy above the hull only where elemental Sn is a competing phase."], "structure": {"cell": {"a": 4.666, "b": 17.208, "c": 9.7}, "sites": [["La", "4a", 0, 0, 0], ["La", "4c", 0, 0.2046, 0.25], ["Rh", "8f", 0, 0.353, 0.5035], ["Sn", "4c", 0, 0.4086, 0.25], ["Sn", "4c", 0, 0.5736, 0.25], ["Sn", "8f", 0, 0.1977, 0.589]], "relaxed_in": "r²SCAN", "before_relaxation": {"source": "a calculated one from the Materials Project", "space_group": "Cmcm", "cell": {"a": 4.656, "b": 17.251, "c": 9.705}, "sites": [["La", "4a", 0, 0, 0], ["La", "4c", 0, 0.2046, 0.25], ["Rh", "8f", 0, 0.3531, 0.5038], ["Sn", "4c", 0, 0.4088, 0.25], ["Sn", "4c", 0, 0.5736, 0.25], ["Sn", "8f", 0, 0.1979, 0.5895]]}}, "values": {"formation_energy_eV_per_atom": -0.844, "energy_above_hull_meV_per_atom": 0, "cohesive_energy_eV_per_atom": 4.82, "band_gap_eV": 0.0, "states_at_fermi_level_per_eV_per_atom": 0.45, "unenhanced_sommerfeld_coefficient_mJ_per_K2_per_mol_of_atoms": 1.05, "density_g_per_cm3": 8.17, "volume_Å3_per_atom": 24.34, "magnetic_order": "none", "formation_energy_with_spin_orbit_eV_per_atom": -0.844, "band_gap_with_spin_orbit_eV": 0.0, "states_at_fermi_level_with_spin_orbit_per_eV_per_atom": 0.45, "dimensions_of_bonding": 3, "is_polar": false, "nearest_neighbours_Å": {"Rh–Sn": 2.64, "La–Sn": 3.24, "La–Rh": 3.44}, "neighbours": {"La1": "4 Rh at 3.44 Å and 10 Sn (2 at 3.51, 4 at 3.60 and 4 at 3.71 Å)", "La2": "9 Sn at 3.24 to 3.51 Å and 6 Rh (4 at 3.48 and 2 at 3.55 Å)", "Rh": "5 Sn at 2.64 to 2.80 Å and 5 La (2 at 3.44, 2 at 3.48 and 1 at 3.55 Å)", "Sn1": "2 Rh at 2.64 Å, 5 Sn (1 at 2.84 and 4 at 3.35 Å) and 5 La (1 at 3.51 and 4 at 3.71 Å) [distorted cuboctahedron]", "Sn2": "2 Rh at 2.70 Å, 1 Sn at 2.84 Å and 6 La (2 at 3.24 and 4 at 3.60 Å)", "Sn3": "3 Rh (2 at 2.65 and 1 at 2.80 Å), 5 Sn (1 at 3.12, 2 at 3.35 and 2 at 3.42 Å) and 4 La (2 at 3.27, 1 at 3.29 and 1 at 3.51 Å)"}, "lowest_mixture_of_other_formulas": [{"formula": "La5Rh4Sn10", "space_group": "P4/mbm", "share_of_atoms": 0.594, "formation_energy_eV_per_atom": -0.827, "structure_is_by_analogy": true}, {"formula": "La2Rh3Sn5", "space_group": "Ibam", "share_of_atoms": 0.312, "formation_energy_eV_per_atom": -0.789, "structure_is_from": "the Materials Project"}, {"formula": "LaRhSn", "space_group": "P-62m", "share_of_atoms": 0.094, "formation_energy_eV_per_atom": -0.937, "structure_is_from": "the Materials Project"}], "energy_above_that_mixture_meV_per_atom": -19}, "notes_on_the_results": {"notes": ["Another structure of this formula, one from the Materials Project in space group Cmcm too, lies 3 meV per atom above the crystal, which counts as a tie, and its volume is about 2% larger.", "No lower state came from starting with parallel or opposed spins."]}, "run_times": {"relaxation_and_ground_state": ["r²SCAN single point, 2 runs (16 atoms): 29 s (80 k-points, light settings) and 45 s (24 k-points, spin-polarised) on 4 vCPUs (AMD EPYC).", "r²SCAN single point, 9 runs: from 15 s to 24 s (both of those: 16 atoms, 80 k-points, spin-polarised, light settings) on 16 vCPUs (AMD EPYC), summing to 2.9 min.", "r²SCAN relaxation (16 atoms, 120 k-points, 5 steps): 21 s on 16 vCPUs (AMD EPYC).", "r²SCAN single point with band energies (16 atoms, 108 k-points, bands at 118 k-points): 23 s on 16 vCPUs (AMD EPYC).", "r²SCAN single point with density of states (16 atoms, 60 k-points, 480-point k-mesh for the density of states): 25 s on 16 vCPUs (AMD EPYC).", "r²SCAN+SOC single point with density of states (16 atoms, 60 k-points, 480-point k-mesh for the density of states): 70 s on 16 vCPUs (AMD EPYC).", "Together these used 89 vCPU-minutes."]}}